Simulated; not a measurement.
{"formula": "BaCaMgSbAs", "space_group": "Cmc2_1", "property": "refractive index and optical absorption", "method": {"name": "r²SCAN+rVV10 by independent particles, moved to HSE06's gap, without excitons, local fields, phonons or spin–orbit coupling", "program": "dft", "known_error": "In our tests on 54 crystals with direct gaps over 1.2 eV, it missed the refractive index measured below the gap by 3% on average, while Abbe numbers were about a quarter too high, and absorption near the edge was often only half the measured."}, "notes": ["If p, d or f levels of Sb form a band edge, spin–orbit coupling mixes them, which can brighten a weak or forbidden transition, though not one that parity forbids, and can shrink the spread between polarisations.", "The onsets share the error of HSE06's gap. In our tests on 150 semiconductors to which it gave 1 to 4 eV, HSE06 missed the measured gap by 0.3 eV on average, and was up to about 1 eV too narrow in ionic ones.", "Coordinates of k are in the reciprocal axes of the conventional cell.", "The remaining notes are on the crystal's structure and ground state.", "Without spin–orbit coupling, a narrow gap in r²SCAN+rVV10 of a compound of Sb, Te, Hg or Tl can be too wide as well as too narrow."], "caution": "Some of these results are doubtful; see the notes after them.", "values": {"refractive_index_at_long_wavelengths": 2.92, "electronic_permittivity": 8.53, "refractive_index_at_589_nm": 3.68, "refractive_index_at_589_nm_by_polarisation": {"along a": 3.73, "along b": 3.83, "along c": 3.46}, "birefringence_at_long_wavelengths": 0.102, "birefringence_at_589_nm": 0.372, "abbe_number": null, "onset_of_direct_absorption_at_1_per_μm_eV": 1.85, "onset_above_band_gap_eV": 0.72, "onset_of_direct_absorption_at_10_per_μm_eV": 2.3, "direct_absorption_at_589_nm_per_μm": 3.9, "efficiency_of_an_ideal_solar_cell_0.5_μm_thick_by_direct_absorption_percent": 17.1}, "structure": {"cell": {"a": 4.596, "b": 18.399, "c": 7.204}, "sites": [["Ba", "4a", 0, 0.1913, 0], ["Ca", "4a", 0, 0.0203, 0.2775], ["Mg", "4a", 0, 0.4113, 0.117], ["Sb", "4a", 0, 0.1648, 0.511], ["As", "4a", 0, 0.4478, 0.4893]], "relaxed_in": "r²SCAN+rVV10", "starting_structure": "a calculated one from the Open Quantum Materials Database"}, "ground_state": {"method": "r²SCAN+rVV10", "program": "dft", "energy_above_hull_meV_per_atom": 8, "magnetic_order": "none"}, "notes_on_the_results": {"notes": ["Every transition is moved up by 0.26 eV, which makes the least direct gap 1.42 eV, as in HSE06. The band gap in HSE06 is 1.12 eV, and without phonons nothing is absorbed between the two.", "The transition across r²SCAN+rVV10's least direct gap, at a point near k = (0, 0.49, 0), is weak: its Kane energy 2|p|²/m is 0.15 eV, as a mean over polarisations (0.00 along a, 0.06 along b and 0.39 along c). The first transition at that point whose mean Kane energy is 1 eV or more lies 0.60 eV higher.", "Direct absorption that is under 1 per μm, but can still matter in a thick piece, begins at the least direct gap of 1.42 eV.", "Some polarisation reaches 1 per μm at 1.67 eV, and at 1.90 eV all of them do, a spread of 0.23 eV. By axis, it is first reached at 1.67 eV along a, 1.90 eV along b and 1.85 eV along c. In between, the strongest absorption falls back to 1.1 per μm, at 1.76 eV.", "Up to 8 eV, the mean ε₂, smoothed, has a peak of 14 at 4.1 eV.", "Light of 589 nm lies above the direct gap, so the index there is the real part of a complex one, which we haven't tested and which can change fast with the wavelength. The mean index rises by 0.4420 from 656 to 486 nm, for an Abbe number of 6.1, which doesn't count, since the crystal absorbs at or near those wavelengths.", "Sunlight (AM1.5G) offers 43.7 mA/cm² above the band gap of 1.12 eV, of which a film 500 nm thick on a mirror, with no reflection at its front, absorbs 22.9 by direct transitions. With only the radiative loss of a perfect absorber with that gap, a film's efficiency would be 17.1%.", "Spin–orbit coupling, which is left out, narrows the least direct gap by 0.09 eV, and may move the onsets by as much."]}, "run_times": {"this_property": ["HSE06 single point with band energies (10 atoms, 48 k-points, bands at 2 k-points): 32 s on 16 vCPUs (AMD EPYC).", "r²SCAN+rVV10 single point with independent-particle optics, 2 runs (10 atoms, 135 k-points): 50 s (1 k-point for the optics, 37 empty bands) and 11 min (74 empty bands) on 4 vCPUs (AMD EPYC).", "Together these used 55 vCPU-minutes."]}}